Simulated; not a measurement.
{"formula": "Bi2Ga4O9", "space_group": "Pbam", "property": "lattice thermal conductivity", "of": {"temperature_K": 300}, "method": {"name": "harmonic phonons by finite displacements in r²SCAN", "program": "Our DFT code for the forces and phonopy 4.13 for the interpolation, with our own scripts for the force constants and sums", "known_error": "In our tests of r²SCAN, 11 of 136 crystals with a measured structure had an imaginary mode, and in 7 crystals whose lowest mode was at 20i to 73i cm⁻¹, VASP's lay within 9 cm⁻¹ of it."}, "notes": ["The vibrations are calculated without spin–orbit coupling, which can shift them with such heavy atoms.", "The remaining notes are on the crystal's structure and ground state.", "With spin–orbit coupling a gap in r²SCAN is usually too narrow, so it needn't be nearer the real one than the gap without."], "caution": "Some of these results are doubtful; see the notes after them.", "values": {"conductivity_W_per_m_K": null}, "structure": {"cell": {"a": 7.965, "b": 8.311, "c": 5.906}, "sites": [["Bi", "4g", 0.1748, 0.3297, 0], ["Ga", "4e", 0, 0, 0.2582], ["Ga", "4h", 0.1493, 0.6632, 0.5], ["O", "2d", 0, 0.5, 0.5], ["O", "4g", 0.1473, 0.0685, 0], ["O", "4h", 0.1321, 0.0926, 0.5], ["O", "8i", 0.1301, 0.7929, 0.2433]], "relaxed_in": "r²SCAN", "starting_structure": "a measured one from the Crystallography Open Database"}, "ground_state": {"method": "r²SCAN", "program": "our DFT code", "energy_above_hull_meV_per_atom": 0, "magnetic_order": "none"}, "notes_on_the_results": {"notes": ["No conductivity was calculated, since the Boltzmann equation needs every phonon to be real.", "There are imaginary modes at 4 of the 8 wavevectors that were calculated. The lowest calculated mode is 39i cm⁻¹ at Γ. It has 56% of its kinetic energy on O and 35% on Bi, and moves the atoms mostly along c. O moves furthest. So the crystal would distort at 0 K, unless zero-point motion prevents it. Heat can make such a structure stable, which harmonic phonons can't show.", "The remaining notes are on the crystal's structure and ground state.", "The ground state's band edges weren't searched for again with spin–orbit coupling, so its gap with that may be too wide.", "Without spin–orbit coupling, a wide gap in r²SCAN of an oxide of Bi is typically within about 10% of the measured edge of absorption."]}, "run_times": {"this_property": ["Our DFT code, r²SCAN single point (30 atoms, 32 k-points): 28 s on 4 vCPUs (AMD EPYC).", "Our DFT code, r²SCAN single point, 121 runs: from 12 s (30 atoms, 32 k-points) to 48 s (60 atoms, 16 k-points) on 16 vCPUs (AMD EPYC), summing to 66 min.", "Our DFT code, r²SCAN DFPT permittivity and Born charges with their ground state (30 atoms, 24 k-points, further k-points of its own for the field's response): 32 s on 16 vCPUs (AMD EPYC).", "phonopy, phonon spectrum and thermal properties from given force constants (30 atoms): 7 s on 4 vCPUs (AMD EPYC).", "phonopy, phonon density of states from given force constants (30 atoms): 3 s on 4 vCPUs (AMD EPYC).", "Together these used 18 vCPU-hours."]}}